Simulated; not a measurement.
{"series": "Guests making the same hops into vacancies of amorphous Ti₃₈B₂₅N₃₇, in which only the guest changes", "guest": "Pd", "host": "amorphous Ti₃₈B₂₅N₃₇", "what": "One Pd atom on a site of Ti, hopping into a vacancy of that site's element beside it. A real glass needn't diffuse by vacancies, which can close up, above all when it's warm.", "method": "Plane-wave PAW DFT in our DFT code, in neutral cells at the host's own lattice, with a Gaussian smearing of 0.1 eV and no vibrational terms. r²SCAN relaxed the atoms to about 0.025 eV/Å, and ran climbing-image elastic bands to 0.06, at the one k-point (¼, ¼, ¼) and without the program's default test that a top has only one unstable direction. Its energies are single points with a search for lower electronic states, on a shifted 2×2×2 mesh, with a smooth cutoff centred on 510 eV, and are extrapolated to no smearing. PBEsol and RPBE have the same structures, scaled to the host's volume in that functional, with no relaxation or search of their own, so a very low barrier can come out negative. They start from r²SCAN's state, or for a foreign guest from V to Ni afresh, with a moment on it.", "search": "The learned potential PET-MAD-S 1.6 tried 24 random vacancies, each with up to three of its nearest like atoms. 24 stayed open at both ends of a hop with a barrier, and each took its easiest such hop. r²SCAN ran 12 of them for the host's own atom, and these are among those that it confirmed. So they aren't a fair sample of all its sites, and probably favour that atom over a guest. A guest starts from that atom's band. The potential also relaxed three bowed paths for it, and r²SCAN ran the lowest that went another way, if that was about as low. Other neighbours' hops, and the vacancy's way back round the guest, weren't tried.", "definitions": "The substitution energy is that of exchanging a host atom for the guest, with both elements as reservoirs. It and the binding count from any lower state to which the host relaxed once its atom was put back (host_settled_by_eV). A vacancy's formation energy is against its own element too. The binding is positive where the guest makes the vacancy cheaper to form. The barrier is the path's top over its start. The activation over the host's own atom is the guest's barrier, less that atom's on the same hop and less the binding. An element's reference is its crystal, relaxed in each functional: face-centred cubic Pd (μB an atom: 0.4 in r²SCAN, 0.2 in PBEsol, 0.4 in RPBE, though the real metal is no magnet); hexagonal close-packed Ti. A rate is (kT/h) exp(−barrier/kT), with that prefactor assumed, for a guest that is already at the start. It ignores the hop back, and so is no rate of diffusion. Neighbours lie within 0.45 Å of the sum of the two covalent radii. Charges and volumes are Bader's, and are null where the program warned of unstable basins at or beside the guest, and for Be, whose charges proved erratic. Moments are Hirshfeld's, and in a host that is otherwise no magnet a small one on the cell alone may be an artefact. atoms_near lists those within 3.6 Å of the guest, by their x, y and z from it in Å. band is at the one k-point, and gives each image's distance of the guest from its start in Å, and its energy in eV. Of the other bands, an unfinished one was usually stopped as too high, so its top is no saddle, and one to no well ends under 0.05 eV below its top. band's_warnings are the program's own codes. estimated_change_at_a_relaxed_volume_eV comes from the pressures and the bulk modulus, and isn't included in any value.", "lab_check": "This sort of host hasn't been checked. In metallic glasses, changes between guests in the main method's mean activation over the host's own atom missed those in measured activation energies of diffusion by 105% of their size.", "known_errors": "Sites differ, and one guest's barriers in one host scatter by a median 60% of their mean. A missed path leaves a barrier too high. Twice as many bowed paths from another seed moved 48 barriers by a mean of 0.000 eV (0.0% of their mean size). Going from the one k-point to the mesh moved 1309 barriers of voids and vacancies by a mean of 0.05 eV (5% of their mean size), and a 3×3×3 mesh then moved 16 voids' barriers by a mean of 0.02 eV (1% of their mean size). VASP's r²SCAN, on the same structures, differed from 23 barriers by a mean of 0.005 eV (0.5% of their mean size). The test of a top's order left 13 voids' barriers unchanged, 12 of them in metallic glasses. Three more, in trial cells of nitrides, gave no comparison, as the repeat found a lower start. No larger cell was tried.", "the_host": {"cells": "3 periodic cells with no surface, chosen from four or five for a low energy and no strong Bragg peak, though so small a cell can be partly ordered or demixed. Learned potentials quenched them from the melt (NEP89, under 1 GPa, at about 7 and 8 K/ps; PET-MAD-S 1.6 at about 300 K/ps), with springs to keep hot anions from pairing. The learned PET-MAD-S 1.6 annealed each briefly and kept whichever of 400 or more local disturbances, swaps of unlike atoms among them, lowered it, and r²SCAN relaxed it to about zero stress. Such a glass can still settle further, and a deposited film can be more porous, less pure or crystalline.", "atoms_in_a_cell": {"B": 30, "N": 45, "Ti": 45}, "in_r²SCAN_without_spin": {"density_g_cm3": 4.27, "one_cell's_rough_bulk_modulus_GPa": 180, "states_at_the_Fermi_level_per_eV_and_atom": 0.31, "mean_Bader_charges_e": {"B": 0.27, "N": -1.88, "Ti": 1.7}}}, "over_the_hops": {"on_Ti_sites": {"substitution_energy_eV": {"count": 4, "mean": {"r²SCAN": 2.82, "PBEsol": 2.95, "RPBE": 2.6}, "r²SCAN's_range": [2.27, 3.33], "r²SCAN's_standard_error": 0.28, "methods'_agreement_beyond_0.05_eV": {"on_each_member's_sign": {"agree": 4, "disagree": 0}, "on_each_pair's_order": {"agree": 4, "disagree": 0, "too_close_to_tell": 2}}}, "binding_to_the_vacancy_eV": {"count": 4, "mean": {"r²SCAN": -0.2, "PBEsol": -0.19, "RPBE": -0.15}, "r²SCAN's_range": [-0.84, 0.16], "r²SCAN's_standard_error": 0.23, "methods'_agreement_beyond_0.05_eV": {"on_each_member's_sign": {"agree": 4, "disagree": 0}, "on_each_pair's_order": {"agree": 5, "disagree": 0, "too_close_to_tell": 1}}}, "barrier_eV": {"count": 3, "mean": {"r²SCAN": 0.64, "PBEsol": 0.79, "RPBE": 0.64}, "r²SCAN's_range": [0.28, 0.88], "r²SCAN's_standard_error": 0.18, "methods'_agreement_beyond_0.05_eV": {"on_each_member's_sign": {"agree": 3, "disagree": 0}, "on_each_pair's_order": {"agree": 3, "disagree": 0}}}, "activation_over_the_host's_own_atom_eV": {"count": 3, "mean": {"r²SCAN": -0.11, "PBEsol": -0.06, "RPBE": -0.16}, "r²SCAN's_range": [-0.56, 0.14], "r²SCAN's_standard_error": 0.23, "methods'_agreement_beyond_0.05_eV": {"on_each_member's_sign": {"agree": 2, "disagree": 0, "too_close_to_tell": 1}, "on_each_pair's_order": {"agree": 2, "disagree": 1}}}}}, "hops": [{"hop": 1, "cell": 1, "between_sites_of": "Ti", "no_barrier": "From both sites the guest relaxed to within 1 Å of one place, so it makes no hop between them.", "substitution_energy_eV": {"r²SCAN": 2.27, "PBEsol": 2.49, "RPBE": 2.14}, "binding_to_the_vacancy_eV": {"r²SCAN": 0.16, "PBEsol": 0.08, "RPBE": 0.12}, "barrier_of_the_host's_own_atom_eV": {"r²SCAN": 1.59, "PBEsol": 1.57, "RPBE": 1.51}, "vacancy's_formation_energy_with_no_guest_eV": {"PBEsol": 3.95, "RPBE": 3.15}, "in_r²SCAN": {"with_no_vacancy": {"distance_from_the_site_Å": 0.6, "neighbours": {"B": {"count": 2, "shortest_Å": 2.13, "mean_Å": 2.34}, "N": {"count": 2, "shortest_Å": 2.21, "mean_Å": 2.34}, "Ti": {"count": 6, "shortest_Å": 2.64, "mean_Å": 2.85}}, "charge_e": -0.49, "volume_Å³": 20.2, "moment_μB": 0.0}, "at_the_start": {"neighbours": {"B": {"count": 2, "shortest_Å": 2.11, "mean_Å": 2.32}, "N": {"count": 2, "shortest_Å": 2.26, "mean_Å": 2.37}, "Ti": {"count": 5, "shortest_Å": 2.64, "mean_Å": 2.8}}, "charge_e": -0.51, "volume_Å³": 21.3, "moment_μB": 0.0, "atoms_near": "B 1.83 0.91 0.55; N -1.90 -1.18 0.30; N -1.55 1.88 0.49; B -0.08 -0.40 -2.49; Ti -1.00 -2.17 -1.11; Ti 1.40 -0.91 2.06; Ti 1.93 -1.21 -1.36; N 1.62 2.29 0.25; Ti -2.85 0.41 0.73; Ti -0.12 3.05 -0.55; N -1.16 2.54 -2.09; B 0.45 -1.90 -2.89; Ti -1.76 -2.60 1.64; Ti -2.07 0.91 -2.74; N -0.40 -3.52 0.29"}}}, {"hop": 2, "cell": 2, "between_sites_of": "Ti", "barrier_eV": {"r²SCAN": 0.88, "PBEsol": 1.07, "RPBE": 0.97}, "end_over_start_eV": {"r²SCAN": -0.25, "PBEsol": -0.13, "RPBE": -0.18}, "substitution_energy_eV": {"r²SCAN": 2.41, "PBEsol": 2.53, "RPBE": 2.16}, "binding_to_the_vacancy_eV": {"r²SCAN": -0.84, "PBEsol": -0.77, "RPBE": -0.65}, "activation_over_the_host's_own_atom_eV": {"r²SCAN": 0.14, "PBEsol": 0.05, "RPBE": 0.1}, "barrier_of_the_host's_own_atom_eV": {"r²SCAN": 1.58, "PBEsol": 1.79, "RPBE": 1.52}, "vacancy's_formation_energy_with_no_guest_eV": {"r²SCAN": 2.52, "PBEsol": 2.88, "RPBE": 2.03}, "log10_of_the_hop's_rate_per_s": {"100 °C": {"r²SCAN": 1.1, "PBEsol": -1.6, "RPBE": -0.2, "spread": 2.7}, "400 °C": {"r²SCAN": 6.6, "PBEsol": 5.1, "RPBE": 5.9, "spread": 1.5}}, "in_r²SCAN": {"with_no_vacancy": {"distance_from_the_site_Å": 0.8, "neighbours": {"B": {"count": 3, "shortest_Å": 2.26, "mean_Å": 2.34}, "N": {"count": 2, "shortest_Å": 2.04, "mean_Å": 2.09}, "Ti": {"count": 4, "shortest_Å": 2.66, "mean_Å": 3.01}}, "charge_e": 0.07, "volume_Å³": 18.4, "moment_μB": 0.0}, "at_the_start": {"neighbours": {"B": {"count": 3, "shortest_Å": 2.27, "mean_Å": 2.3}, "N": {"count": 2, "shortest_Å": 2.05, "mean_Å": 2.1}, "Ti": {"count": 4, "shortest_Å": 2.68, "mean_Å": 3.02}}, "charge_e": 0.1, "volume_Å³": 18.9, "moment_μB": 0.0, "atoms_near": "N -1.24 -1.51 -0.61; N 1.60 0.76 1.22; B -0.28 1.05 -1.99; B 1.36 1.80 0.27; B 1.27 1.47 -1.37; Ti 0.83 -1.35 -2.16; Ti 0.80 0.06 2.85; N -1.45 1.87 -1.81; N 2.39 -1.65 -0.88; N -1.99 1.04 2.09; N -0.26 0.06 -3.10; Ti 2.81 -0.89 1.13; B -0.98 -2.66 -1.50; Ti -2.20 -0.85 -2.28; B 0.35 3.25 0.41; B -1.07 2.12 2.33; Ti -2.81 -0.61 2.04; N 1.68 -1.74 2.61"}, "at_the_top": {"neighbours": {"B": {"count": 1, "shortest_Å": 2.4, "mean_Å": 2.4}, "N": {"count": 2, "shortest_Å": 2.03, "mean_Å": 2.07}, "Ti": {"count": 2, "shortest_Å": 2.92, "mean_Å": 2.94}}, "charge_e": 0.3, "volume_Å³": 19.3, "moment_μB": 0.0, "atoms_near": "N 0.04 0.82 -1.85; N -0.45 0.04 2.07; B 1.26 0.06 -2.03; N 0.37 -2.58 -0.61; B 2.61 0.60 0.18; B 0.42 1.19 2.37; N 0.74 2.31 1.43; B 1.79 2.17 0.40; Ti -1.38 -1.61 2.01; Ti -0.72 -1.87 -2.19; N 2.93 -0.43 1.09; B 2.81 0.47 -1.48; N -2.69 -1.97 0.57; N -2.35 -0.65 -2.41; N 1.22 -0.99 -3.06; Ti 1.00 2.50 -2.20; N -3.32 1.07 -0.57"}, "moving_most_across_the_top": "the guest", "at_the_end": {"neighbours": {"B": {"count": 1, "shortest_Å": 2.2, "mean_Å": 2.2}, "N": {"count": 2, "shortest_Å": 2.05, "mean_Å": 2.08}, "Ti": {"count": 5, "shortest_Å": 2.61, "mean_Å": 2.85}}, "charge_e": 0.04, "volume_Å³": 19.0, "moment_μB": 0.0}, "jump_Å": 3.92, "neighbours_left_behind": 9, "other_atoms_that_moved_over_1_Å": [], "band": [[0.0, 0.0], [0.6, 0.26], [1.1, 0.43], [1.8, 0.82], [2.5, 0.69], [3.4, 0.18], [3.9, -0.33]], "other_bands'_tops_eV": ["0.82"], "moved_with_spin": false, "rise_in_the_cell's_pressure_from_start_to_top_GPa": -0.27, "estimated_change_at_a_relaxed_volume_eV": {"barrier": 0.03}}}, {"hop": 3, "cell": 2, "between_sites_of": "Ti", "barrier_eV": {"r²SCAN": 0.75, "PBEsol": 0.8, "RPBE": 0.75}, "end_over_start_eV": {"r²SCAN": 0.24, "PBEsol": 0.05, "RPBE": 0.23}, "substitution_energy_eV": {"r²SCAN": 3.29, "PBEsol": 3.51, "RPBE": 3.07}, "binding_to_the_vacancy_eV": {"r²SCAN": 0.1, "PBEsol": 0.09, "RPBE": 0.15}, "activation_over_the_host's_own_atom_eV": {"r²SCAN": 0.08, "PBEsol": 0.22, "RPBE": 0.02}, "barrier_of_the_host's_own_atom_eV": {"r²SCAN": 0.56, "PBEsol": 0.5, "RPBE": 0.58}, "vacancy's_formation_energy_with_no_guest_eV": {"r²SCAN": 2.94, "PBEsol": 3.47, "RPBE": 2.65}, "log10_of_the_hop's_rate_per_s": {"100 °C": {"r²SCAN": 2.8, "PBEsol": 2.0, "RPBE": 2.8, "spread": 0.8}, "400 °C": {"r²SCAN": 7.5, "PBEsol": 7.1, "RPBE": 7.6, "spread": 0.5}}, "in_r²SCAN": {"with_no_vacancy": {"distance_from_the_site_Å": 0.1, "neighbours": {"B": {"count": 3, "shortest_Å": 2.1, "mean_Å": 2.34}, "N": {"count": 3, "shortest_Å": 2.21, "mean_Å": 2.26}, "Ti": {"count": 7, "shortest_Å": 2.74, "mean_Å": 2.97}}, "charge_e": -0.03, "volume_Å³": 15.4, "moment_μB": 0.0}, "at_the_start": {"neighbours": {"B": {"count": 2, "shortest_Å": 2.08, "mean_Å": 2.1}, "N": {"count": 4, "shortest_Å": 2.16, "mean_Å": 2.38}, "Ti": {"count": 6, "shortest_Å": 2.7, "mean_Å": 3.1}}, "charge_e": 0.05, "volume_Å³": 16.6, "moment_μB": 0.0, "atoms_near": "B -1.68 -0.31 1.19; B 0.19 2.10 0.16; N 1.49 -0.05 1.57; N -1.57 -1.60 0.59; N 0.61 -0.34 -2.41; N 1.11 2.04 -1.04; Ti -2.37 -0.75 -1.06; B 2.59 -0.70 0.75; Ti -2.29 1.83 0.41; N -2.18 1.27 -1.54; N -1.61 0.20 2.53; Ti 2.48 1.65 0.72; N 2.67 -1.52 -0.45; Ti 1.53 -1.93 -1.97; N 0.86 2.94 1.17; Ti -0.57 2.58 -2.00; Ti 0.16 0.81 3.33; Ti 1.93 1.15 -2.67; N 0.44 -3.26 -1.25"}, "at_the_top": {"neighbours": {"B": {"count": 2, "shortest_Å": 2.08, "mean_Å": 2.37}, "N": {"count": 2, "shortest_Å": 2.07, "mean_Å": 2.1}, "Ti": {"count": 4, "shortest_Å": 2.81, "mean_Å": 3.12}}, "charge_e": 0.19, "volume_Å³": 18.5, "moment_μB": 0.0, "atoms_near": "N -1.97 -0.56 0.29; B -1.76 0.75 0.82; N 1.48 0.96 1.18; B 2.61 0.31 0.40; N 0.40 -2.20 -1.53; Ti -2.41 0.29 -1.43; N 2.66 -0.51 -0.80; Ti 1.52 -0.91 -2.33; N 0.57 0.63 -2.81; N -1.67 1.27 2.15; B 0.10 3.10 -0.13; N 1.00 2.87 -1.26; Ti -2.29 -1.96 1.48; N 1.83 -2.12 1.86; Ti 2.22 -0.33 2.55; Ti 0.08 1.85 3.01; B 1.30 -3.19 -0.91"}, "moving_most_across_the_top": "the guest", "at_the_end": {"neighbours": {"B": {"count": 4, "shortest_Å": 2.18, "mean_Å": 2.29}, "N": {"count": 2, "shortest_Å": 2.13, "mean_Å": 2.32}, "Ti": {"count": 5, "shortest_Å": 2.73, "mean_Å": 2.91}}, "charge_e": 0.04, "volume_Å³": 16.1, "moment_μB": 0.0}, "jump_Å": 2.91, "neighbours_left_behind": 10, "other_atoms_that_moved_over_1_Å": ["N 1.0"], "band": [[0.0, 0.0], [0.5, 0.4], [1.1, 0.73], [1.7, 0.7], [2.4, 0.66], [2.6, 0.59], [2.9, 0.61], [2.9, 0.32]], "other_bands'_tops_eV": ["0.73"], "moved_with_spin": false, "rise_in_the_cell's_pressure_from_start_to_top_GPa": 0.1, "estimated_change_at_a_relaxed_volume_eV": {"barrier": 0.0}}, "notes_on_the_results": {"doubts": ["At the end, a host atom lies over 1 Å from its place in the hop of the host's own atom."]}}, {"hop": 4, "cell": 3, "between_sites_of": "Ti", "barrier_eV": {"r²SCAN": 0.28, "PBEsol": 0.49, "RPBE": 0.21}, "end_over_start_eV": {"r²SCAN": -0.2, "PBEsol": -0.05, "RPBE": -0.26}, "substitution_energy_eV": {"r²SCAN": 3.33, "PBEsol": 3.29, "RPBE": 3.03}, "binding_to_the_vacancy_eV": {"r²SCAN": -0.21, "PBEsol": -0.17, "RPBE": -0.23}, "activation_over_the_host's_own_atom_eV": {"r²SCAN": -0.56, "PBEsol": -0.44, "RPBE": -0.61}, "barrier_of_the_host's_own_atom_eV": {"r²SCAN": 1.06, "PBEsol": 1.11, "RPBE": 1.04}, "vacancy's_formation_energy_with_no_guest_eV": {"PBEsol": 3.96, "RPBE": 3.14}, "log10_of_the_hop's_rate_per_s": {"100 °C": {"r²SCAN": 9.1, "PBEsol": 6.2, "RPBE": 10.1, "spread": 3.9}, "400 °C": {"r²SCAN": 11.0, "PBEsol": 9.5, "RPBE": 11.6, "spread": 2.1}}, "in_r²SCAN": {"with_no_vacancy": {"distance_from_the_site_Å": 0.4, "neighbours": {"B": {"count": 3, "shortest_Å": 2.18, "mean_Å": 2.36}, "N": {"count": 3, "shortest_Å": 2.09, "mean_Å": 2.17}, "Ti": {"count": 6, "shortest_Å": 2.65, "mean_Å": 2.9}}, "charge_e": 0.01, "volume_Å³": 15.7, "moment_μB": 0.0}, "at_the_start": {"neighbours": {"B": {"count": 3, "shortest_Å": 2.25, "mean_Å": 2.38}, "N": {"count": 3, "shortest_Å": 2.04, "mean_Å": 2.13}, "Ti": {"count": 5, "shortest_Å": 2.67, "mean_Å": 2.89}}, "charge_e": 0.17, "volume_Å³": 15.6, "moment_μB": 0.0, "atoms_near": "N -1.84 0.27 0.84; N 1.46 -1.33 -0.81; N 1.41 1.47 -0.86; B -1.52 -1.04 1.28; B 1.15 -0.23 1.92; N -1.25 0.05 -2.26; B 0.31 2.39 -1.08; Ti 0.34 -2.63 0.32; Ti 2.78 0.09 -0.51; Ti -1.77 2.15 0.61; N 2.44 0.43 1.57; Ti 1.72 2.34 0.91; Ti 0.78 -1.25 -2.67; N -0.14 3.21 0.06; N 0.54 -0.14 3.24; N 0.07 2.58 -2.49"}, "at_the_top": {"neighbours": {"B": {"count": 2, "shortest_Å": 2.16, "mean_Å": 2.38}, "N": {"count": 3, "shortest_Å": 2.06, "mean_Å": 2.23}, "Ti": {"count": 4, "shortest_Å": 2.74, "mean_Å": 3.05}}, "charge_e": 0.19, "volume_Å³": 17.9, "moment_μB": 0.0, "cell's_moment_μB": 0.6, "atoms_near": "N -0.73 1.13 -1.56; B -0.37 -0.19 2.12; N -0.68 1.14 1.74; N 2.35 -0.63 -0.01; B -0.70 0.01 -2.50; Ti 1.86 -0.56 -1.93; N -0.09 -2.78 0.13; Ti 1.50 -2.07 1.20; B 0.96 -2.90 -0.91; N 2.40 2.16 -0.13; Ti -1.37 -2.44 1.68; B 1.29 3.06 -0.35; N 0.88 -2.35 -2.24; Ti -0.86 2.97 1.37; N -3.36 0.68 0.17; Ti -2.69 1.10 -1.94; Ti -2.70 0.78 2.16"}, "moving_most_across_the_top": "the guest", "at_the_end": {"neighbours": {"B": {"count": 2, "shortest_Å": 2.13, "mean_Å": 2.41}, "N": {"count": 3, "shortest_Å": 2.12, "mean_Å": 2.18}, "Ti": {"count": 5, "shortest_Å": 2.67, "mean_Å": 2.99}}, "charge_e": 0.18, "volume_Å³": 16.6, "moment_μB": 0.0}, "jump_Å": 2.22, "neighbours_left_behind": 7, "other_atoms_that_moved_over_1_Å": [], "band": [[0.0, 0.0], [0.2, 0.04], [0.6, 0.07], [0.8, 0.11], [1.0, 0.22], [1.4, 0.33], [1.8, 0.07], [2.1, -0.11], [2.2, -0.16]], "moved_with_spin": false, "rise_in_the_cell's_pressure_from_start_to_top_GPa": 0.34, "estimated_change_at_a_relaxed_volume_eV": {"barrier": -0.01}}}], "run_times": ["r²SCAN relaxations and elastic bands in our DFT code, for a hop into a vacancy, 4 runs (119 atoms): 24 to 37 s each on one H200.", "searches for lower electronic states, and single points in r²SCAN, PBEsol and RPBE, in our DFT code, 6 runs (119 to 120 atoms): 26 to 88 s each on one H200.", "a search for paths on the learned potential PET-MAD-S 1.6, 4 runs (119 atoms): 110 to 796 s each on 4 vCPUs (AMD EPYC, Intel Xeon).", "r²SCAN relaxations and elastic bands in our DFT code, for a hop into a vacancy, 4 runs (119 atoms): 18 to 54 s each on one H100.", "searches for lower electronic states, and single points in r²SCAN, PBEsol and RPBE, in our DFT code, 9 runs (119 to 120 atoms): 29 to 91 s each on one H100.", "r²SCAN relaxations in our DFT code, of a guest on the host's site, 4 runs (120 atoms): 105 to 303 s each on 8 vCPUs (AMD EPYC, Intel Xeon).", "r²SCAN relaxation of an element's crystal in our DFT code, 2 runs (1 to 2 atoms): 9 to 12 s each on 8 vCPUs (AMD EPYC).", "PBEsol relaxation of an element's crystal in our DFT code, 2 runs (1 to 2 atoms): 8 to 9 s each on 8 vCPUs (AMD EPYC).", "RPBE relaxation of an element's crystal in our DFT code, 2 runs (1 to 2 atoms): 8 s each on 8 vCPUs (AMD EPYC)."]}